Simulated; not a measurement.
{"material": "amorphous Si₇₃Mg₂₇ oxynitride with 69% N", "family": "silicate glasses and oxynitrides", "design": {"base": "Si", "second": "Mg", "second_percent": 27, "third": null, "third_percent": 0, "fourth": null, "fourth_percent": 0, "nitrogen": 69}, "nominal_atomic_percent": {"Mg": 11.81, "N": 38.82, "O": 17.44, "Si": 31.93}, "method": "One cell of this glass, which learned potentials quenched from the melt and DFT then relaxed. One cell's values scatter about the glass's. Springs kept the hot anions from pairing. So fast a quench leaves more disorder than a real glass has, and the composition may really crystallise or unmix. VASP then calculated the cells in r²SCAN+rVV10 at one k-point, without spin. A cell counts as relaxed if no force is over 0.15 eV/Å. A learned potential proposes how the ions follow a strain or a field, and directions in which it slides are pinned. That can leave one cell's modulus a fifth too high. The moduli are Voigt's averages, an upper bound. Neighbours are counted within 1.32 times the cation's usual distance to its three nearest anions, and their means are over the cations. The mean bond length averages each kind of bond's median. The formation energy is from the elements' crystals and molecules, whose runs had their own cutoff and k-meshes, with no correction. The electrons' responses are plain r²SCAN's. The spectrum is of independent electrons on a finer mesh, with the empty bands raised by HSE06's shift. Tauc's line is fitted where α is 30,000 to 200,000 per cm, and no gap is given where it ends well below the cells' lowest transitions. The index is at 633 nm, from ε∞ in a finite field, with that spectrum's dispersion.", "check_against_measurements": {"summary": "Against measurements on dense films and bulk glasses of oxides and oxynitrides, this method's mean error, and its root-mean-square error in a change, were: density 1% low and 5% (45 cases); Young's modulus 18% low and 21% (29 cases); index 1% high and 3% (34 cases); dielectric constant κ 3% low and 37% (76 cases); Tauc gap 13% low and 23% (31 cases, and 1 with no value). Over amorphous materials of all sorts, they were 1% high and 2% for 50 bond lengths, and 1% high and 13% for 53 coordination numbers. No formation energy or thermal conductivity was compared.", "properties": {"density": {"bar": "met", "least_change_taken_as_resolved": "12%"}, "Young's modulus": {"bar": "missed, with an error in a change of 21% (23% among films), against a bar of 11% and 64% for predicting no change", "least_change_taken_as_resolved": "26%"}, "refractive index": {"bar": "missed, with an error in a change of 4.1% among films, against a bar of 3.5% and 19% for predicting no change", "least_change_taken_as_resolved": "7%"}, "dielectric constant κ": {"bar": "missed, with an error in a change of 37% (45% among films), against a bar of 15% and 90% for predicting no change", "least_change_taken_as_resolved": "57%"}, "Tauc gap": {"bar": "missed, with an error in a change of 23%, against a bar of 9% and 39% for predicting no change", "least_change_taken_as_resolved": "26%"}, "mean bond length": {"bar": "missed, with an error in a change of 2.7% among films, against a bar of 2% and 22% for predicting no change", "least_change_taken_as_resolved": "4%"}, "mean coordination number": {"bar": "missed, with an error in a change of 13% (15% among films), against a bar of 10% and 69% for predicting no change", "least_change_taken_as_resolved": "17%"}}}, "atoms_in_the_cell": {"Mg": 12, "N": 40, "O": 18, "Si": 33}, "density_g_per_cm3": 2.87, "youngs_modulus_gpa": 183.824, "mean_coordination": 4.333, "mean_bond_length_angstrom": 1.86, "formation_energy_ev_per_atom": -1.615, "static_dielectric_constant": 9.264, "refractive_index": 1.886, "tauc_gap_ev": 4.304, "bulk_modulus_gpa": 119.865, "shear_modulus_gpa": 73.861, "electronic_dielectric_constant": 3.465, "hse06_gap_between_levels_at_gamma_ev": 4.03, "failures": [], "structure_from_the_learned_potential": {"cubic_cell_side_angstrom": 10.618, "positions_angstrom": {"Mg": [[6.527, 2.982, 10.195], [2.591, 0.19, 10.442], [0.602, 1.18, 3.278], [8.3, 1.343, 4.721], [3.578, 5.081, 9.131], [8.488, 4.947, 3.013], [5.67, 2.145, 5.985], [3.597, 2.541, 1.355], [0.38, 5.399, 10.395], [1.208, 9.821, 8.202], [9.483, 1.15, 9.716], [6.375, 7.397, 6.29]], "N": [[10.597, 8.492, 5.053], [2.138, 2.729, 3.069], [5.694, 2.856, 1.57], [1.827, 3.878, 5.54], [4.372, 0.685, 7.251], [6.565, 0.214, 2.308], [4.192, 8.871, 2.82], [4.651, 6.867, 9.554], [10.312, 4.286, 3.72], [6.303, 4.246, 5.714], [5.801, 1.247, 9.624], [6.369, 5.222, 2.943], [4.877, 6.614, 4.917], [2.799, 5.893, 7.197], [10.311, 1.881, 5.181], [6.741, 9.399, 6.615], [1.996, 6.552, 10.601], [9.686, 10.227, 6.971], [3.06, 2.014, 9.589], [5.18, 3.471, 8.223], [10.304, 8.183, 10.325], [9.178, 10.323, 3.346], [4.002, 4.687, 0.848], [8.47, 3.277, 0.186], [7.678, 7.503, 9.462], [6.625, 5.178, 0.034], [6.744, 5.923, 7.873], [9.202, 5.876, 1.173], [10.414, 4.494, 6.717], [0.045, 2.343, 1.684], [2.706, 7.793, 4.903], [7.962, 10.197, 9.159], [3.646, 0.366, 1.625], [1.763, 10.31, 6.076], [2.602, 8.983, 9.349], [1.415, 9.843, 3.451], [4.248, 8.265, 7.079], [8.292, 8.777, 1.114], [9.279, 5.324, 9.083], [1.528, 1.642, 7.28]], "O": [[1.724, 4.036, 8.612], [8.118, 2.463, 2.796], [7.561, 1.257, 6.64], [0.815, 0.737, 9.594], [5.709, 9.408, 0.458], [10.352, 7.815, 2.562], [10.263, 2.687, 8.757], [0.593, 8.083, 7.631], [4.188, 4.126, 4.076], [1.34, 4.725, 1.452], [8.781, 7.416, 6.907], [1.793, 9.129, 1.09], [3.076, 6.47, 2.633], [5.261, 9.428, 8.806], [8.716, 0.775, 0.895], [7.911, 3.531, 7.804], [3.535, 1.876, 5.233], [6.305, 1.785, 4.28]], "Si": [[0.764, 3.622, 2.531], [6.239, 6.463, 9.542], [10.058, 8.458, 6.639], [8.627, 8.789, 10.027], [9.528, 7.534, 1.215], [5.531, 4.998, 4.43], [1.448, 2.25, 8.869], [2.879, 0.979, 6.437], [1.518, 8.125, 10.413], [6.239, 10.315, 9.818], [9.472, 3.935, 8.018], [8.16, 10.232, 1.99], [2.718, 9.704, 2.309], [4.007, 8.2, 8.834], [3.857, 7.422, 3.681], [10.334, 9.126, 3.504], [6.49, 1.922, 2.709], [3.523, 6.982, 6.167], [7.936, 10.453, 7.278], [5.108, 10.042, 1.856], [5.18, 9.733, 7.146], [1.609, 4.707, 7.018], [0.296, 0.808, 6.331], [6.461, 4.276, 7.362], [8.362, 4.95, 0.036], [9.054, 2.332, 1.425], [4.55, 1.931, 8.73], [2.722, 5.688, 1.255], [5.602, 4.6, 1.515], [0.129, 3.626, 5.212], [2.923, 3.224, 4.447], [1.617, 9.025, 4.983], [8.343, 6.535, 8.232]]}}, "structure_relaxed_by_dft": {"cubic_cell_side_angstrom": 10.614, "positions_angstrom": {"Mg": [[6.531, 2.977, 10.187], [2.586, 0.192, 10.441], [0.589, 1.183, 3.298], [8.293, 1.363, 4.714], [3.564, 5.086, 9.144], [8.491, 4.946, 3.015], [5.67, 2.131, 5.995], [3.601, 2.552, 1.353], [0.37, 5.427, 10.397], [1.212, 9.817, 8.188], [9.486, 1.135, 9.711], [6.365, 7.386, 6.31]], "N": [[10.587, 8.491, 5.051], [2.143, 2.729, 3.069], [5.694, 2.859, 1.565], [1.838, 3.893, 5.535], [4.37, 0.678, 7.249], [6.556, 0.213, 2.309], [4.185, 8.862, 2.811], [4.648, 6.862, 9.551], [10.318, 4.286, 3.714], [6.357, 4.252, 5.694], [5.788, 1.242, 9.626], [6.373, 5.227, 2.93], [4.881, 6.609, 4.913], [2.805, 5.898, 7.207], [10.304, 1.891, 5.183], [6.738, 9.398, 6.6], [1.993, 6.568, 10.61], [9.681, 10.223, 6.967], [3.055, 2.013, 9.579], [5.185, 3.455, 8.189], [10.294, 8.185, 10.323], [9.169, 10.325, 3.35], [3.996, 4.683, 0.84], [8.476, 3.272, 0.183], [7.67, 7.499, 9.453], [6.621, 5.168, 0.03], [6.741, 5.914, 7.873], [9.207, 5.871, 1.171], [10.421, 4.492, 6.723], [0.046, 2.329, 1.689], [2.704, 7.788, 4.898], [7.955, 10.192, 9.152], [3.644, 0.371, 1.623], [1.762, 10.301, 6.074], [2.599, 8.987, 9.348], [1.407, 9.842, 3.452], [4.247, 8.258, 7.078], [8.283, 8.77, 1.122], [9.278, 5.327, 9.085], [1.53, 1.647, 7.273]], "O": [[1.734, 4.035, 8.611], [8.113, 2.451, 2.799], [7.548, 1.259, 6.635], [0.819, 0.729, 9.582], [5.702, 9.397, 0.46], [10.346, 7.81, 2.568], [10.268, 2.687, 8.765], [0.591, 8.075, 7.633], [4.212, 4.116, 4.093], [1.335, 4.712, 1.43], [8.777, 7.403, 6.892], [1.773, 9.16, 1.082], [3.07, 6.451, 2.641], [5.259, 9.422, 8.804], [8.702, 0.77, 0.891], [7.916, 3.525, 7.812], [3.536, 1.877, 5.235], [6.291, 1.788, 4.282]], "Si": [[0.77, 3.616, 2.523], [6.235, 6.459, 9.537], [10.053, 8.455, 6.636], [8.611, 8.785, 10.028], [9.518, 7.533, 1.223], [5.553, 4.999, 4.423], [1.448, 2.25, 8.861], [2.877, 0.974, 6.436], [1.506, 8.135, 10.411], [6.235, 10.309, 9.819], [9.477, 3.939, 8.025], [8.15, 10.227, 1.995], [2.709, 9.709, 2.309], [3.996, 8.192, 8.834], [3.856, 7.412, 3.677], [10.324, 9.127, 3.506], [6.477, 1.921, 2.708], [3.523, 6.98, 6.162], [7.93, 10.448, 7.272], [5.1, 10.041, 1.855], [5.18, 9.723, 7.141], [1.616, 4.711, 7.015], [0.291, 0.812, 6.33], [6.471, 4.27, 7.347], [8.358, 4.945, 0.041], [9.05, 2.327, 1.426], [4.545, 1.929, 8.723], [2.717, 5.682, 1.252], [5.602, 4.604, 1.503], [0.137, 3.634, 5.211], [2.932, 3.227, 4.446], [1.613, 9.017, 4.98], [8.34, 6.53, 8.227]]}}, "run_times": ["melt and quench on the learned potential PET-MAD-S 1.6 (with VASP's single points, to correct its pressure), 6 runs (98 to 103 atoms): 4,610 to 7,007 s each on 4 vCPUs (AMD EPYC).", "r²SCAN+rVV10 relaxation in VASP, 6 runs (98 to 103 atoms): 186 to 627 s each on 16 vCPUs (AMD EPYC, Intel Xeon).", "r²SCAN response to a field in VASP, 4 runs (98 to 103 atoms): 522 to 1,266 s each on 16 vCPUs (AMD EPYC, Intel Xeon).", "r²SCAN+rVV10 force constants in VASP, 4 runs (98 to 103 atoms): 473 to 819 s each on 16 vCPUs (AMD EPYC).", "r²SCAN+rVV10 elastic constants in VASP, 6 runs (98 to 103 atoms): 565 to 1,083 s each on 16 vCPUs (AMD EPYC, Intel Xeon).", "HSE06 levels in VASP, 4 runs (98 to 103 atoms): 98 to 141 s each on 16 vCPUs (AMD EPYC, Intel Xeon).", "r²SCAN optical spectrum in VASP, 4 runs (98 to 103 atoms): 323 to 524 s each on 16 vCPUs (AMD EPYC, Intel Xeon)."]}